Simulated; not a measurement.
{"formula": "Hg4BeSe5", "space_group": "I-4", "property": "point defect", "of": {"defect": "Se on Hg's site"}, "method": {"name": "DD-RSH-CAM supercell at one k-point, with the atoms held where r²SCAN+rVV10 left them after a search in PBEsol, and corrected for its size", "program": "VASP 6.6.1, with our DFT code for the band gap and the permittivities, and pydefect 0.10.1 for the correction"}, "notes": ["Those differ slightly, which adds to the error of any difference between the runs, and can by itself fail a check.", "Only the nearest neighbours are listed, so longer bonds may be left out.", "The remaining notes are on the crystal's structure and ground state.", "With spin–orbit coupling a gap in r²SCAN+rVV10 is usually too narrow, so it needn't be nearer the real one than the gap without."], "caution": "Some of these results are doubtful; see the notes after them.", "structure": {"cell": {"a": 9.336, "c": 5.957}, "sites": [["Hg", "8g", 0.1011, 0.2874, 0.4983], ["Be", "2a", 0, 0, 0], ["Se", "2c", 0, 0.5, 0.25], ["Se", "8g", 0.0843, 0.8201, 0.789]], "relaxed_in": "r²SCAN+rVV10", "starting_structure": "a calculated one, made by putting other elements into a structure from the Materials Project or the Crystallography Open Database and relaxing it with the learned potential PET-OMat"}, "values": {"host_band_gap_eV": 0.77, "stable_charges": [2, 1, 0], "further_charges_may_be_stable": true, "transition_levels": [{"charges": "+2/+1", "above_valence_band_eV": 0.24, "below_conduction_band_eV": 0.53}, {"charges": "+1/0", "above_valence_band_eV": 0.29, "below_conduction_band_eV": 0.48}]}, "ground_state": {"method": "r²SCAN+rVV10", "program": "our DFT code", "energy_above_hull_meV_per_atom": 35, "magnetic_order": "none"}, "notes_on_the_results": {"notes": ["Charges from +4 to 0 were calculated, in a supercell of 50 atoms whose images lie 11.1 Å apart. There, at one mean-value k-point, away from Γ, VASP relaxed 18 defect structures with PBEsol, and then, with r²SCAN+rVV10, the best at each charge that the defect held. A relaxation stops, often at its first step in the second functional, once it is predicted to gain under 4 meV more in the first or 8 meV in the second, and that gain is counted. One that runs out of steps may have up to 50 meV left. The size correction (after Kumagai and Oba) uses a static permittivity of 18.8 to 20.0 by axis, from our DFT code's perturbation theory with r²SCAN. That functional gives this crystal a direct gap of only 0.16 eV, so the permittivity is a rough one, from a coarse k-mesh that avoids the points of high symmetry.", "VASP then ran DD-RSH-CAM on three of the defect's structures and on the perfect cell, with the atoms held. Those are the states that were stable in r²SCAN or might become so, and the hybrid hasn't tested any other charge. The valence-band top is the perfect cell's highest level, moved by r²SCAN's step from its k-point to the true top, and the gap of 0.8 eV is DD-RSH-CAM's by our DFT code. Spin–orbit coupling is left out, and may narrow that gap by up to a few tenths of an eV. DD-RSH-CAM's share of exact exchange falls from 100% at short range to 8% at long range, which is the inverse of the crystal's electronic permittivity, and is half way between at 0.4 Å.", "As the Fermi level rises through the gap, the defect's charge goes from +2 to +1, then 0. (+2/+1) lies 0.24 eV above the valence-band top and 0.53 eV below the conduction-band bottom. (+1/0) lies 0.29 eV above the valence-band top and 0.48 eV below the conduction-band bottom. No negative state was found to be stable in the gap.", "Counting from the valence-band top, the study from r²SCAN+rVV10's energies, in HSE06's gap of 0.6 eV, has (+2/+1) at 0.15 eV; (+1/0) at 0.19 eV. That puts (+2/+1) 0.46 eV and (+1/0) 0.43 eV below HSE06's conduction-band bottom.", "At a charge of +2, it has 4 Se at 2.36 to 2.78 Å, where Hg had 4 Se at 2.65 to 2.69 Å. At a charge of +1, with one unpaired electron and 67% of the atoms' spin on two Se, it has 3 Se at 2.48 to 2.69 Å, where Hg had 4 Se at 2.65 to 2.69 Å (of which 1 Se is now 3.15 Å away), and lies 0.5 Å off the site. At a charge of 0, it has 3 Se at 2.48 to 2.69 Å, where Hg had 4 Se at 2.65 to 2.69 Å (of which 1 Se is now 3.43 Å away), and lies 0.8 Å off the site.", "No run was made at a negative charge, since the search stops where PBEsol shows no level of the defect's own for more electrons, so such a state isn't ruled out. That near the valence-band top, and at so high a charge, (+2/+1) may not lie in the gap at all, given the error of the correction for the cell's size. Not every starting structure settled in the search for a distortion that traps an electron at a charge of +2, so a lower state at a charge of +1 may have been missed.", "The charge +1 is stable by only 0.02 eV, which is within this method's error, so it may not be stable at all.", "The remaining notes are on the crystal's structure and ground state.", "In r²SCAN+rVV10, a gap as narrow as this crystal's is often half the real one, or less."], "on_the_method": {"known_error": "This sort of defect wasn't checked systematically, but donors' levels deeper than 0.1 eV were 0.4 eV from measured ones on average, and anion vacancies' 0.2 eV."}}, "run_times": {"this_property": ["Our DFT code, r²SCAN DFPT permittivity and Born charges with their ground state (10 atoms, 160 k-points, 10×10×10 k-mesh for the density and further k-points of its own for the field's response): 3.4 min on 16 vCPUs (AMD EPYC).", "Our DFT code, RPA@r²SCAN dielectric matrix at one q-point with its ground state (10 atoms, 3 k-points, 1,083 empty bands, 150 eV screening cutoff): 26 s on 16 vCPUs (AMD EPYC).", "Our DFT code, DD-RSH-CAM single point (10 atoms, 81 k-points): 2.1 min on 16 vCPUs (Intel Xeon).", "Our DFT code, DD-RSH-CAM's screened stand-in single point with band energies (10 atoms, 81 k-points, bands at 3 k-points): 2.6 min on 16 vCPUs (Intel Xeon).", "Our DFT code, r²SCAN single point, 2 runs (10 atoms): 8 s (32 k-points) and 15 s (160 k-points) on 4 vCPUs (AMD EPYC).", "Our DFT code, r²SCAN single point with band energies (10 atoms, 96 k-points, bands at 91 k-points): 10 s on 16 vCPUs (AMD EPYC).", "Our DFT code, r²SCAN single point with band energies, 2 runs (10 atoms, 96 k-points, bands at 3 k-points): 10 s each on 4 vCPUs (AMD EPYC).", "Our DFT code, HSE06 single point (10 atoms, 81 k-points): 86 s on 16 vCPUs (Intel Xeon).", "Our DFT code, HSE06 single point with band energies (10 atoms, 81 k-points, bands at 3 k-points): 81 s on 16 vCPUs (AMD EPYC).", "Our DFT code, r²SCAN single point with band energies (10 atoms, 81 k-points, bands at 4 k-points): 15 s on 4 vCPUs (Intel Xeon 6975P-C).", "Our DFT code, r²SCAN DFPT permittivity and Born charges with their ground state (10 atoms, 45 k-points): 12 min on 4 vCPUs (Intel Xeon 6975P-C).", "Our DFT code, r²SCAN DFPT Γ-point phonons with their ground state (10 atoms, 45 k-points): 93 min on 4 vCPUs (AMD EPYC).", "pydefect, finite-size charge corrections, 25 runs: 2 to 3 s each on 4 vCPUs, summing to 61 s.", "Its runs, timed or not, include those on the perfect crystal, and the semilocal search for the defect's structures."]}}